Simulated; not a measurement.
{"formula": "Sc2AuZn", "space_group": "Fm-3m", "property": "Mössbauer parameters", "of": {"nucleus": "197Au"}, "method": {"name": "r²SCAN", "program": "dft", "known_error": "In our tests on ten salts, and no alloy, its splittings missed the measured ones by 0.4 mm/s on average, and by as much where they were small."}, "notes": ["The parameters are for atoms at rest. They are calculated with harder PAW data than usual. Velocities are for the γ ray of 77.3 keV.", "The line was fitted to shifts from −1.47 to +2.45 mm/s, so one outside that range may be further off.", "The values leave out spin–orbit coupling."], "structure": {"cell": {"a": 6.718}, "sites": [["Sc", "8c", 0.25, 0.25, 0.25], ["Au", "4a", 0, 0, 0], ["Zn", "4b", 0.5, 0.5, 0.5]], "relaxed_in": "r²SCAN", "starting_structure": "a calculated one from the Materials Project"}, "values": {"sites": {"Au": {"isomer_shift_mm_per_s": null, "quadrupole_splitting_mm_per_s": 0}}}, "ground_state": {"method": "r²SCAN", "program": "dft", "energy_above_hull_meV_per_atom": 16, "magnetic_order": "none"}, "notes_on_the_results": {"notes": ["At Au the isomer shift comes out as +5.47 mm/s.", "By Löwdin's projections, Au's d orbitals hold 9.57 electrons. These counts move charge from anions to cations, so they compare only between sites with like neighbours, and to about 0.03 electron.", "The isomer shift is against a source in Pt, from the density at the nucleus by a straight line that is fitted to the measured shifts of 12 sites. It misses those by nearly a fifth of their range, so the shift isn't given as a value.", "The remaining notes are on the crystal's structure and ground state.", "The crystal lies 16 meV per atom above another structure of this formula, one from OQMD in space group P4/mmm."]}, "run_times": {"this_property": ["r²SCAN single point with electric field gradients, 2 runs (4 atoms, 800 eV cutoff): 32 s (17×17×17 k-mesh) and 74 s (24×24×24 k-mesh) on 4 vCPUs (Intel Xeon).", "r²SCAN single point (4 atoms, 14×14×14 k-mesh): 13 s on 4 vCPUs (Intel Xeon).", "Together these used 7.9 vCPU-minutes."]}}